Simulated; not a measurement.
{"formula": "KTcP", "space_group": "P4/nmm", "property": "Bader charges", "method": {"name": "r²SCAN+rVV10, with Bader's analysis of the density", "program": "our DFT code", "known_error": "In our tests on over 100 crystals, our DFT code's and VASP's mean charges of an element differed by 0.01 e in the median, and by about 0.3 e at most, in perchlorates, where our DFT code's match a calculation with all the electrons."}, "notes": ["A Bader charge is not an oxidation state: in a salt it's usually smaller, and in an alloy it also counts how the atoms share the space.", "Our own script averages the atoms' charges, and gives any maximum of the density on a bond between two like atoms of a non-metal or metalloid to those atoms.", "Electrons between the atoms, as in an electride, count as an atom's unless the density has a maximum there."], "values": {"mean_charges_e": {"K": 0.7, "Tc": 0.31, "P": -1.01}, "mean_basin_volumes_Å3": {"K": 28.9, "Tc": 16.7, "P": 34.9}}, "structure": {"origin_choice": 2, "cell": {"a": 3.934, "c": 10.404}, "sites": [["K", "2c", 0.25, 0.25, 0.2917], ["Tc", "2a", 0.75, 0.25, 0], ["P", "2c", 0.25, 0.25, 0.8713]], "relaxed_in": "r²SCAN+rVV10", "starting_structure": "a calculated one from the Open Quantum Materials Database"}, "ground_state": {"method": "r²SCAN+rVV10", "program": "our DFT code", "energy_above_hull_meV_per_atom": 16, "magnetic_order": "none"}, "run_times": {"this_property": ["Our DFT code, r²SCAN+rVV10 single point with Bader charges (6 atoms, 648 k-points): 30 s on 4 vCPUs (Intel Xeon)."]}}